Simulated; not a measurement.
{"formula": "BaMn2V2O8", "space_group": "R-3", "property": "band gap", "method": {"name": "HSE06, without phonons or spin–orbit coupling", "program": "dft", "known_error": "In our tests on 44 magnetic insulators of 3d metals, HSE06 missed the measured gap, mostly an edge of absorption, by 0.7 eV on average, and was usually too wide."}, "notes": ["HSE06's band edges were sought on its k-mesh, at points where the ground state's bands lie at or near their edges, and where its own levels pointed to a narrower gap. So a place that symmetry doesn't fix is usually taken from those bands, and is only rough.", "Excitations within a partly filled d shell can absorb light far below this gap.", "Coordinates of k are in the reciprocal axes of the conventional cell.", "The remaining notes are on the crystal's structure and ground state.", "r²SCAN+U can choose the wrong magnetic order, or give one to a crystal that really has none."], "caution": "The crystal's structure or ground state is in some doubt; see the notes after the results.", "values": {"band_gap_eV": 3.48, "gap_type": "indirect, but nearly direct", "valence_top_at": "near k = (0.33, 0.34, 0.36)", "conduction_bottom_at": "zone-boundary point k = (0.5, 0, 0.5)", "least_direct_gap_eV": 3.5, "least_direct_gap_at": "near k = (0.65, −0.31, 0.23)", "sizes_of_the_largest_moments_within_atomic_spheres_μB": {"Mn": 4.18}}, "structure": {"cell": {"a": 5.184, "c": 22.312}, "sites": [["Ba", "3a", 0, 0, 0], ["Mn", "6c", 0, 0, 0.1739], ["V", "6c", 0, 0, 0.4211], ["O", "6c", 0, 0, 0.3468], ["O", "18f", -0.003, 0.3548, 0.7781]], "relaxed_in": "r²SCAN+U (U = 1.7 eV on Mn and 1 eV on V)", "starting_structure": "a calculated one from the Open Quantum Materials Database"}, "ground_state": {"method": "r²SCAN+U", "program": "dft", "energy_above_hull_meV_per_atom": 12, "band_gap_eV": 2.5, "magnetic_order": "antiferromagnetic"}, "notes_on_the_results": {"notes": ["The remaining notes are on the crystal's structure and ground state.", "The crystal lies 12 meV per atom above another structure of this formula, a measured one (COD 2002586) in space group I4_1/acd."]}, "run_times": {"this_property": ["HSE06 single point with band energies (13 atoms, 49 k-points, bands at 6 k-points, spin-polarised): 51 s on 16 vCPUs (AMD EPYC)."]}}